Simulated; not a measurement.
{"formula": "Sc5Mg2Ni2Pd", "space_group": "P4/mbm", "property": "plasma frequency and Fermi velocity", "method": {"name": "r²SCAN", "program": "The DFT code and BoltzTraP2 26.3.1", "known_error": "In our tests on 28 metals, its plasma frequencies missed the measured ones by 13% in the median and were mostly too high, most of all in the magnets Fe and FeSn, at 1.7 and 2.6 times the measured."}, "notes": ["BoltzTraP2 interpolated the bands from 390 irreducible k-points. The sums over the Fermi surface are at 300 K, without spin–orbit coupling. The plasma frequency is Drude's, unscreened. All electrons are taken to have one mean free path λ, which isn't calculated. Correlations that make electrons heavier are left out."], "structure": {"cell": {"a": 10.929, "c": 3.292}, "sites": [["Sc", "2c", 0, 0.5, 0.5], ["Sc", "8j", 0.0695, 0.2016, 0.5], ["Mg", "4g", 0.1747, 0.6747, 0], ["Ni", "4g", 0.3686, 0.8686, 0], ["Pd", "2a", 0, 0, 0]], "relaxed_in": "r²SCAN", "starting_structure": "a calculated one from the Alexandria database"}, "values": {"plasma_frequency_eV": 2.69, "rms_fermi_velocity_1e5_m_per_s": 2.84, "resistivity_times_mean_free_path_1e-16_ohm_m2": 22.2, "lowest_plasma_frequency_eV": 2.12, "highest_plasma_frequency_eV": 3.55, "resistivity_times_mean_free_path_along_best_axis_1e-16_ohm_m2": 15.8, "resistivity_times_mean_free_path_along_worst_axis_1e-16_ohm_m2": 27.9}, "ground_state": {"method": "r²SCAN", "program": "dft", "energy_above_hull_meV_per_atom": 4, "magnetic_order": "none"}, "notes_on_the_results": {"notes": ["The plasma frequency is 2.12 eV in the ab plane and 3.55 along c, with a root mean square of 2.69. On their own k-mesh, these sums have 0.67 states per eV and atom at the Fermi level.", "The resistivity times λ is 27.9 × 10⁻¹⁶ Ω m² in the ab plane and 15.8 along c, with a harmonic mean of 22.2."]}, "run_times": {"this_property": ["r²SCAN single point with band energies, 7 runs (20 atoms, 108 k-points): from 12 s (bands at 33 k-points) to 66 s (bands at 320 k-points) on 16 vCPUs, summing to 4.9 min.", "BoltzTraP2, band interpolation and Boltzmann transport, 4 runs (20 atoms, 13 bands): from 2 s (72 irreducible k-points) to 5 s (390 irreducible k-points) on 4 vCPUs (AMD EPYC), summing to 13 s.", "Together these used 80 vCPU-minutes."]}}